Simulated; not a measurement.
{"formula": "Li4RhAgSn2", "space_group": "P-4m2", "property": "relaxed structure and formation energy", "method": {"name": "r²SCAN", "program": "dft", "known_error": "On alloys and other crystals with few anions or none in our tests, it missed measured formation enthalpies by 0.05 eV per atom and volumes by 1.5% on average. Its competing phases and elements may have used any of our builds. Put on one zero, their energies agreed within 0.13 meV per atom in nine of ten, but about one magnetic run in fifty ended in another state."}, "notes": ["A learned potential took the relaxation's first steps, and DFT finished it. No distortion of lower symmetry was looked for, except any that an order of spins or orbitals brings, so the crystal may be unstable against one.", "The values with spin–orbit coupling rest on a further run, with no atom moved. All the others leave it out.", "The hull is built from a list of measured and predicted phases of these elements, in the same method. Most of those were relaxed by a learned potential and then loosely by DFT, which in a few left the potential's cell as it was.", "In our tests the cohesive energies of 22 transition metals missed by 0.4 eV per atom on average, and a compound carries its elements' errors in proportion.", "The states at the Fermi level are averaged over about 0.1 eV.", "A label such as Li1 counts that element's sites, in the structure's order.", "The formation energy is relative to bcc Li, fcc Rh, fcc Ag and grey Sn.", "Our list of phases has no other structure of this formula, so none was compared.", "r²SCAN puts grey tin, the reference for Sn, about 0.1 eV per atom too far below white tin, the metal (against the real difference in Mehl et al., arXiv:2010.07168). So a metal's formation energy can be about 0.1 eV too high for each Sn atom, as our fit to measured intermetallics also finds, with a wide scatter. That changes its energy above the hull only where elemental Sn is a competing phase."], "values": {"formation_energy_eV_per_atom": -0.433, "energy_above_hull_meV_per_atom": 9, "cohesive_energy_eV_per_atom": 3.08, "band_gap_eV": 0.0, "states_at_fermi_level_per_eV_per_atom": 0.35, "unenhanced_sommerfeld_coefficient_mJ_per_K2_per_mol_of_atoms": 0.82, "density_g_per_cm3": 6.04, "volume_Å3_per_atom": 16.35, "magnetic_order": "none", "formation_energy_with_spin_orbit_eV_per_atom": -0.433, "band_gap_with_spin_orbit_eV": 0.0, "states_at_fermi_level_with_spin_orbit_per_eV_per_atom": 0.35, "dimensions_of_bonding": 3, "is_polar": false, "nearest_neighbours_Å": {"Li–Sn": 2.69, "Rh–Sn": 2.69, "Li–Li": 2.74, "Li–Ag": 2.8}, "neighbours": {"Li1": "4 Sn at 2.69 Å, 4 Li at 2.74 Å, 4 Rh at 3.19 Å and 2 Ag at 3.21 Å", "Li2": "4 Li at 2.80 Å, 4 Sn at 2.86 Å, 4 Ag at 3.19 Å and 2 Rh at 3.21 Å", "Li3": "4 Li (2 at 2.74 and 2 at 2.80 Å), 2 Rh at 2.74 Å, 2 Ag at 2.80 Å and 5 Sn (1 at 3.02 and 4 at 3.19 Å) [1 more Sn at 3.40 Å]", "Rh": "4 Sn at 2.69 Å and 10 Li (4 at 2.74, 4 at 3.19 and 2 at 3.21 Å)", "Ag": "10 Li (4 at 2.80, 4 at 3.19 and 2 at 3.21 Å) and 4 Sn at 2.86 Å", "Sn": "9 Li at 2.69 to 3.19 Å, 2 Rh at 2.69 Å and 2 Ag at 2.86 Å [1 more Li at 3.40 Å]"}, "lowest_mixture_of_other_formulas": [{"formula": "Li5Ag2Sn2", "space_group": "P-3m1", "share_of_atoms": 0.562, "formation_energy_eV_per_atom": -0.366, "structure_is_by_analogy": true}, {"formula": "Li3Rh2Sn2", "space_group": "R-3m", "share_of_atoms": 0.438, "formation_energy_eV_per_atom": -0.54, "structure_is_by_analogy": true}], "energy_above_that_mixture_meV_per_atom": 9}, "structure": {"cell": {"a": 4.514, "c": 6.421}, "sites": [["Li", "1a", 0, 0, 0], ["Li", "1c", 0.5, 0.5, 0.5], ["Li", "2g", 0, 0.5, 0.2425], ["Rh", "1b", 0.5, 0.5, 0], ["Ag", "1d", 0, 0, 0.5], ["Sn", "2g", 0, 0.5, 0.7725]], "relaxed_in": "r²SCAN", "before_relaxation": {"source": "a calculated one from the Open Quantum Materials Database", "space_group": "P-4m2", "cell": {"a": 4.528, "c": 6.423}, "sites": [["Li", "1a", 0, 0, 0], ["Li", "1c", 0.5, 0.5, 0.5], ["Li", "2g", 0, 0.5, 0.2461], ["Rh", "1b", 0.5, 0.5, 0], ["Ag", "1d", 0, 0, 0.5], ["Sn", "2g", 0, 0.5, 0.7713]]}}, "notes_on_the_results": {"notes": ["No lower state came from starting with parallel or opposed spins."]}, "run_times": {"relaxation_and_ground_state": ["The learned potential PET-MAD, first guess at the structure, which DFT may not use (8 atoms): 15 s on 4 vCPUs (Intel Xeon).", "r²SCAN single point, 8 runs: from 4 s (8 atoms, 64 k-points, spin-polarised) to 21 s (16 atoms, 128 k-points, spin-polarised, light settings) on 4 vCPUs (AMD EPYC), summing to 91 s.", "r²SCAN single point (16 atoms, 128 k-points, spin-polarised, light settings): 7 s on 16 vCPUs (AMD EPYC).", "r²SCAN relaxation (8 atoms, 256 k-points, 4 steps): 7 s on 4 vCPUs (AMD EPYC).", "r²SCAN single point with band energies (8 atoms, 360 k-points, bands at 179 k-points): 10 s on 4 vCPUs (AMD EPYC).", "r²SCAN single point with density of states (8 atoms, 245 k-points, 1,960-point k-mesh for the density of states): 8 s on 4 vCPUs (AMD EPYC).", "r²SCAN+SOC single point with density of states (8 atoms, 245 k-points, 1,960-point k-mesh for the density of states): 20 s on 16 vCPUs (Intel Xeon).", "Together these used 16 vCPU-minutes."]}}